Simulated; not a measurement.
{"formula": "V5Mo2Al2", "space_group": "P-1", "property": "plasma frequency and Fermi velocity", "method": {"name": "r²SCAN", "program": "The DFT code and BoltzTraP2 26.3.1", "known_error": "In our tests on 28 metals, its plasma frequencies missed the measured ones by 13% in the median and were mostly too high, most of all in the magnets Fe and FeSn, at 1.7 and 2.6 times the measured."}, "notes": ["BoltzTraP2 interpolated the bands from 9802 irreducible k-points. The sums over the Fermi surface are at 300 K, without spin–orbit coupling. The plasma frequency is Drude's, unscreened. All electrons are taken to have one mean free path λ, which isn't calculated. Correlations that make electrons heavier are left out.", "These are the figures of the magnetic order that is given, and can change much with that order."], "caution": "The crystal's structure or ground state is in some doubt; see the notes after the results.", "structure": {"cell": {"a": 2.618, "b": 6.666, "c": 7.534, "alpha": 78.64, "beta": 88.09, "gamma": 81.77}, "sites": [["V", "1a", 0, 0, 0], ["V", "2i", 0.128, 0.6665, 0.5564], ["V", "2i", 0.2174, 0.3324, 0.1087], ["Mo", "2i", 0.4339, 0.6641, 0.2218], ["Al", "2i", 0.3694, 0.9976, 0.6722]], "relaxed_in": "r²SCAN", "starting_structure": "a calculated one from the Alexandria database"}, "values": {"plasma_frequency_eV": 2.48, "rms_fermi_velocity_1e5_m_per_s": 2.01, "resistivity_times_mean_free_path_1e-16_ohm_m2": 17.4, "lowest_plasma_frequency_eV": 2.07, "highest_plasma_frequency_eV": 2.93, "resistivity_times_mean_free_path_along_best_axis_1e-16_ohm_m2": 13.0, "resistivity_times_mean_free_path_along_worst_axis_1e-16_ohm_m2": 23.9}, "ground_state": {"method": "r²SCAN", "program": "dft", "energy_above_hull_meV_per_atom": 113, "magnetic_order": "antiferromagnetic", "kind_of_order_is_decided_in_this_method": false}, "notes_on_the_results": {"notes": ["The plasma frequency is 2.93 eV at 14° from a, 2.36 at 8° from [1−1−1] and 2.07 at 6° from [01−1], with a root mean square of 2.48. On their own k-mesh, these sums have 0.82 states per eV and atom at the Fermi level.", "The resistivity times λ is 13.0 × 10⁻¹⁶ Ω m² at 14° from a, 18.9 at 12° from [1−1−1] and 23.9 at 3° from [01−1], with a harmonic mean of 17.4.", "The remaining notes are on the crystal's structure and ground state.", "The magnetic order is undecided, since the lowest states are too close to rank with confidence. Only some starts reach its moments, and DFT often gives such a metal moments that the real one lacks, so this one's may not be real."]}, "run_times": {"this_property": ["r²SCAN single point with band energies, 39 runs (18 atoms, 400 k-points, spin-polarised): from 76 s (bands at 361 k-points) to 1.8 min (bands at 446 k-points) on 16 vCPUs, summing to 60 min.", "BoltzTraP2, band interpolation and Boltzmann transport, 3 runs (18 atoms, 26 bands): from 5 s (152 irreducible k-points) to 10 s (1,082 irreducible k-points) on 4 vCPUs (AMD EPYC), summing to 22 s.", "BoltzTraP2, band interpolation and Boltzmann transport, 2 runs (18 atoms, 26 bands): 31 s (3,278 irreducible k-points) and 3.8 min (9,802 irreducible k-points) on 32 vCPUs (AMD EPYC).", "Together these used 18 vCPU-hours."]}}